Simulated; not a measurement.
{"material": "amorphous Zr₀.₆Dy₀.₄O₁.₅₄N₀.₁₇ on Ge", "family": "amorphous insulators on silicon, germanium and other cubic channels", "design": {"channel": "Ge", "host": "Zr", "guest": "Dy", "share": 0.4, "nitrogen": 0.1}, "what": "one periodic stack of amorphous Zr₀.₆Dy₀.₄O₁.₅₄N₀.₁₇ and Ge(001), with two interfaces", "formula": "Dy18Zr27Ge88N10O82", "method": "A stack is periodic, with two abrupt interfaces on Ge(001), and has no native oxide, interlayer, hydrogen or fixed charge. The insulator has just enough extra anions to take the electrons of the faces' cut bonds. The insulator was melted and quenched between the faces by the learned potential PET-MAD, with every mass set to 25 u, under restraints that keep the channel whole, its back bonds free of anions, the anions apart and the film unpolarised. Then r²SCAN relaxed it for up to about eight steps at one k-point, with the channel's inner planes held, and lined up the two sides by the potentials at their atoms. The insulator's edges are medians over 6 cells of the glass alone, which PET-MAD quenched and r²SCAN relaxed. They are from PBE0 with 1/ε∞ of exact exchange, in one snapshot of PET-MAD's zero-point and 300 K vibrations. The channel's edges are HSE06's at r²SCAN's lattice, with the valence edge raised as spin–orbit coupling raises r²SCAN's. The code is our DFT code, but for the channel's lattice and spin–orbit shift and the glass's ε∞, which are VASP's.", "check_against_measurements": {"summary": "This method failed its check, against internal photoemission from one group on 12 channels and photoemission from seven groups on silicon. Between channels, a change in the insulator's conduction edge over the channel's valence edge was 0.68 eV off (root mean square), where 0.5 was allowed and predicting no change gives 0.70. A change of insulator was 0.69 eV off for electrons, against 0.64, and 0.87 for holes, against 0.92. Without silica, both were about twice as far off as predicting no change. Against internal photoemission, the conduction edges of insulators other than silica lay 0.5 eV too low on silicon, on average, and 0.5 eV too high on germanium. Barriers for holes were 0.7 eV too high on average, and Al₂O₃'s and HfO₂'s on silicon 0.9 to 2.3 eV too high. Nine of the alloy channels weren't compared, SiGe among them. The channel's gap, which the barrier for electrons subtracts, is unchecked, as are the density, the permittivity and the bonds.", "properties": {}}, "known_limit": "Where our DFT code holds a lanthanide's 4f shell in the core, it uses pslibrary's PAW files with an added f projector. That projector was set by agreement with VASP, so a repeat in VASP isn't wholly independent.", "caveats": ["The potential feels no long-range field, and it sets where the ions near the interface end up, and so the interface's dipole. Melting eight pairs again in r²SCAN moved their mean barriers by up to 0.7 eV, and the standard errors leave that out.", "A stack has a gap if r²SCAN gives it over 0.3 eV at its one k-point. The others are averaged in, and the mean is unsound if they are the majority.", "The learned potential treated Dy as Y. DFT has Dy with its 4f shell in the core, so the edges leave out any 4f levels.", "By our own rule, a cell is partly crystallised if its cations' strongest Bragg peak is over half a perfect crystal's. Glassy ones have 0.15 to 0.4 of it, and some lie between.", "The hybrid's gaps of these glasses can miss those of real films by about 2 eV either way. Silica's is 9.9 eV against a measured 8.9 (Afanas'ev and Stesmans, 2000)."], "this_stack": {"electron_barrier_ev": 2.119, "hole_barrier_ev": 1.962, "r2scan_gap_at_one_k_point_ev": 0.885}, "mean_of_all_stacks": {"electron_barrier_ev": 2.096, "hole_barrier_ev": 1.983, "percent_with_a_gap": 60.0}, "partly_crystallised": false, "strongest_bragg_peak_of_the_cations": 0.342, "mean_atom_of_the_channel_faces": {"bonds_to_insulator_anions": 2.0, "bonds_to_insulator_cations": 0.0, "bonds_along_the_face": 0.0, "share_with_under_four_bonds": 0.0}, "largest_force_left_ev_angstrom": 0.347, "quench_ps": 14.1, "structure_from_learned_potential": {"lattice_angstrom": [[11.361, 0.0, 0.0], [0.0, 11.361, 0.0], [0.0, 0.0, 31.193]], "sites_fractional": [["Ge", 0.9568, 0.9872, 0.4555], ["Ge", 0.2714, 0.2675, 0.4526], ["Ge", 0.9821, 0.487, 0.4605], ["Ge", 0.2727, 0.794, 0.4599], ["Ge", 0.4996, 0.9918, 0.4601], ["Ge", 0.7743, 0.2826, 0.447], ["Ge", 0.4876, 0.4676, 0.4662], ["Ge", 0.7478, 0.7733, 0.4564], ["Ge", 0.1218, 0.3795, 0.4122], ["Ge", 0.386, 0.1268, 0.4112], ["Ge", 0.1218, 0.8832, 0.413], ["Ge", 0.3796, 0.6282, 0.4201], ["Ge", 0.6225, 0.3883, 0.4086], ["Ge", 0.8764, 0.1313, 0.4055], ["Ge", 0.6159, 0.8763, 0.4082], ["Ge", 0.8769, 0.6345, 0.4148], ["Ge", 0.0069, 0.2541, 0.3635], ["Ge", 0.2514, 0.0058, 0.3663], ["Ge", 0.0027, 0.7518, 0.3665], ["Ge", 0.2522, 0.5069, 0.3687], ["Ge", 0.5042, 0.2525, 0.3645], ["Ge", 0.746, 0.0009, 0.364], ["Ge", 0.4956, 0.7438, 0.3661], ["Ge", 0.754, 0.5108, 0.3657], ["Ge", 0.125, 0.125, 0.3187], ["Ge", 0.375, 0.375, 0.3187], ["Ge", 0.125, 0.625, 0.3187], ["Ge", 0.375, 0.875, 0.3187], ["Ge", 0.625, 0.125, 0.3187], ["Ge", 0.875, 0.375, 0.3187], ["Ge", 0.625, 0.625, 0.3187], ["Ge", 0.875, 0.875, 0.3187], ["Ge", 0.0, 0.0, 0.2732], ["Ge", 0.25, 0.25, 0.2732], ["Ge", 0.0, 0.5, 0.2732], ["Ge", 0.25, 0.75, 0.2732], ["Ge", 0.5, 0.0, 0.2732], ["Ge", 0.75, 0.25, 0.2732], ["Ge", 0.5, 0.5, 0.2732], ["Ge", 0.75, 0.75, 0.2732], ["Ge", 0.125, 0.375, 0.2276], ["Ge", 0.375, 0.125, 0.2276], ["Ge", 0.125, 0.875, 0.2276], ["Ge", 0.375, 0.625, 0.2276], ["Ge", 0.625, 0.375, 0.2276], ["Ge", 0.875, 0.125, 0.2276], ["Ge", 0.625, 0.875, 0.2276], ["Ge", 0.875, 0.625, 0.2276], ["Ge", 0.0, 0.25, 0.1821], ["Ge", 0.25, 0.0, 0.1821], ["Ge", 0.0, 0.75, 0.1821], ["Ge", 0.25, 0.5, 0.1821], ["Ge", 0.5, 0.25, 0.1821], ["Ge", 0.75, 0.0, 0.1821], ["Ge", 0.5, 0.75, 0.1821], ["Ge", 0.75, 0.5, 0.1821], ["Ge", 0.125, 0.125, 0.1366], ["Ge", 0.375, 0.375, 0.1366], ["Ge", 0.125, 0.625, 0.1366], ["Ge", 0.375, 0.875, 0.1366], ["Ge", 0.625, 0.125, 0.1366], ["Ge", 0.875, 0.375, 0.1366], ["Ge", 0.625, 0.625, 0.1366], ["Ge", 0.875, 0.875, 0.1366], ["Ge", 0.0017, 0.0011, 0.0896], ["Ge", 0.2498, 0.2524, 0.0931], ["Ge", 0.007, 0.4951, 0.0871], ["Ge", 0.2522, 0.7482, 0.0886], ["Ge", 0.5083, 0.995, 0.0905], ["Ge", 0.7574, 0.2454, 0.0879], ["Ge", 0.5021, 0.5027, 0.091], ["Ge", 0.7625, 0.7421, 0.09], ["Ge", 0.1408, 0.3708, 0.0408], ["Ge", 0.3895, 0.1391, 0.0522], ["Ge", 0.1413, 0.8904, 0.0444], ["Ge", 0.3817, 0.6241, 0.0423], ["Ge", 0.6379, 0.387, 0.0469], ["Ge", 0.8783, 0.1137, 0.0381], ["Ge", 0.6444, 0.8736, 0.0456], ["Ge", 0.9009, 0.6348, 0.0394], ["Ge", 0.0332, 0.2188, 0.9959], ["Ge", 0.2577, 0.0446, 0.0034], ["Ge", 0.0178, 0.7861, 0.9918], ["Ge", 0.3074, 0.4585, 0.9966], ["Ge", 0.5051, 0.2665, 0.0053], ["Ge", 0.7868, 0.9482, 0.9906], ["Ge", 0.527, 0.7439, 0.0012], ["Ge", 0.7391, 0.5338, 0.9981], ["Zr", 0.6053, 0.2633, 0.6501], ["Zr", 0.6685, 0.439, 0.7334], ["Dy", 0.7558, 0.6883, 0.8161], ["O", 0.7265, 0.6063, 0.7006], ["Zr", 0.8089, 0.4068, 0.8165], ["O", 0.7601, 0.9405, 0.5765], ["O", 0.5286, 0.7029, 0.8294], ["O", 0.449, 0.8305, 0.7448], ["O", 0.1162, 0.9385, 0.711], ["O", 0.1538, 0.1312, 0.7941], ["N", 0.8831, 0.8354, 0.9614], ["O", 0.7528, 0.1457, 0.6551], ["Zr", 0.3287, 0.2131, 0.64], ["Dy", 0.5204, 0.6755, 0.8984], ["Dy", 0.2632, 0.7822, 0.747], ["Dy", 0.7663, 0.1089, 0.726], ["Zr", 0.1642, 0.6215, 0.9105], ["O", 0.3715, 0.9068, 0.4814], ["O", 0.7762, 0.7115, 0.6178], ["O", 0.8576, 0.5455, 0.8602], ["Zr", 0.1913, 0.535, 0.8137], ["O", 0.7103, 0.9974, 0.944], ["Zr", 0.8518, 0.8751, 0.6298], ["N", 0.3212, 0.6135, 0.7792], ["Zr", 0.0874, 0.1177, 0.9063], ["O", 0.7868, 0.1818, 0.7938], ["O", 0.5449, 0.8034, 0.6702], ["O", 0.0109, 0.8036, 0.6431], ["Zr", 0.5958, 0.7108, 0.7222], ["O", 0.1245, 0.6921, 0.8486], ["O", 0.3137, 0.5297, 0.5453], ["O", 0.757, 0.5019, 0.5749], ["O", 0.1703, 0.1339, 0.6582], ["O", 0.0667, 0.5731, 0.5939], ["Dy", 0.8003, 0.9474, 0.8853], ["Zr", 0.1755, 0.6246, 0.5455], ["O", 0.7034, 0.7506, 0.8883], ["O", 0.8211, 0.9131, 0.4759], ["O", 0.4887, 0.8127, 0.578], ["O", 0.7027, 0.2231, 0.4922], ["O", 0.7752, 0.4908, 0.9431], ["O", 0.23, 0.7306, 0.603], ["O", 0.9943, 0.5874, 0.9327], ["Zr", 0.1589, 0.116, 0.726], ["O", 0.2242, 0.8977, 0.8069], ["O", 0.2428, 0.4925, 0.9467], ["O", 0.5034, 0.4885, 0.8858], ["O", 0.335, 0.4295, 0.8297], ["O", 0.0881, 0.7069, 0.7188], ["Zr", 0.125, 0.6537, 0.6529], ["O", 0.1373, 0.765, 0.9533], ["O", 0.4959, 0.2287, 0.8877], ["O", 0.6756, 0.8044, 0.7691], ["O", 0.6427, 0.0154, 0.8546], ["Dy", 0.0885, 0.3945, 0.6133], ["Zr", 0.9664, 0.1541, 0.806], ["O", 0.2045, 0.1906, 0.4954], ["N", 0.1169, 0.4738, 0.7608], ["O", 0.5839, 0.3186, 0.5848], ["O", 0.4835, 0.1328, 0.6725], ["O", 0.2975, 0.6767, 0.683], ["N", 0.1331, 0.1056, 0.9738], ["O", 0.2278, 0.1883, 0.8786], ["O", 0.6882, 0.7119, 0.5017], ["O", 0.3777, 0.3596, 0.4778], ["Zr", 0.9684, 0.5429, 0.7359], ["O", 0.9615, 0.0589, 0.507], ["N", 0.9629, 0.0501, 0.8634], ["O", 0.6353, 0.2615, 0.7172], ["O", 0.5594, 0.4633, 0.5184], ["O", 0.3464, 0.9177, 0.6462], ["Zr", 0.7407, 0.0414, 0.526], ["Zr", 0.4308, 0.4375, 0.5843], ["Zr", 0.4771, 0.5297, 0.8055], ["O", 0.1402, 0.4627, 0.8772], ["O", 0.3258, 0.6906, 0.9007], ["Zr", 0.8882, 0.1844, 0.6145], ["O", 0.4846, 0.8117, 0.9523], ["Zr", 0.4606, 0.9596, 0.695], ["O", 0.9057, 0.6905, 0.7671], ["N", 0.417, 0.3625, 0.971], ["O", 0.4351, 0.1011, 0.8059], ["N", 0.6737, 0.5206, 0.7979], ["Dy", 0.2924, 0.48, 0.718], ["O", 0.171, 0.4842, 0.6663], ["O", 0.1664, 0.9588, 0.8865], ["O", 0.0427, 0.229, 0.5781], ["O", 0.326, 0.0326, 0.7291], ["O", 0.5991, 0.2026, 0.9662], ["O", 0.9025, 0.3556, 0.6303], ["O", 0.4006, 0.1313, 0.5923], ["Dy", 0.4045, 0.9718, 0.5571], ["O", 0.8625, 0.3885, 0.4796], ["O", 0.9653, 0.3097, 0.8382], ["Dy", 0.6148, 0.3642, 0.9201], ["Zr", 0.968, 0.8399, 0.7301], ["O", 0.7227, 0.3191, 0.8664], ["Dy", 0.636, 0.6827, 0.5673], ["O", 0.7834, 0.1964, 0.5645], ["Dy", 0.5279, 0.0577, 0.9216], ["O", 0.4467, 0.3537, 0.6518], ["O", 0.9647, 0.0198, 0.6158], ["Zr", 0.1079, 0.1142, 0.5387], ["N", 0.4926, 0.5847, 0.6089], ["Dy", 0.5341, 0.9065, 0.8037], ["Dy", 0.9631, 0.4122, 0.9002], ["O", 0.2016, 0.9924, 0.5663], ["Zr", 0.2863, 0.0516, 0.8345], ["O", 0.9744, 0.9199, 0.7874], ["Dy", 0.6057, 0.2, 0.8289], ["O", 0.9901, 0.2552, 0.9403], ["O", 0.9547, 0.5676, 0.6705], ["O", 0.5873, 0.0308, 0.7427], ["O", 0.1971, 0.7639, 0.5071], ["O", 0.6857, 0.4168, 0.6628], ["Zr", 0.0641, 0.8668, 0.8401], ["O", 0.406, 0.9544, 0.8732], ["O", 0.9147, 0.7896, 0.8684], ["Zr", 0.8034, 0.5335, 0.6401], ["N", 0.8436, 0.4145, 0.7513], ["O", 0.0619, 0.5377, 0.504], ["O", 0.5109, 0.5535, 0.7345], ["Zr", 0.8489, 0.6736, 0.9135], ["Dy", 0.1494, 0.9474, 0.6345], ["Zr", 0.7037, 0.3606, 0.5426], ["O", 0.273, 0.3425, 0.5999], ["O", 0.9749, 0.1353, 0.7379], ["O", 0.2845, 0.2688, 0.7165], ["Dy", 0.4516, 0.1997, 0.7425], ["N", 0.5703, 0.0161, 0.5112], ["O", 0.8332, 0.9132, 0.6938], ["O", 0.5265, 0.3462, 0.7832], ["Zr", 0.4036, 0.7326, 0.6287], ["Dy", 0.3317, 0.3614, 0.894], ["O", 0.6265, 0.6358, 0.976], ["O", 0.3638, 0.0216, 0.9616], ["Dy", 0.3027, 0.8664, 0.9252]]}, "structure_after_r2scan": {"lattice_angstrom": [[11.361, 0.0, 0.0], [0.0, 11.361, 0.0], [0.0, 0.0, 31.193]], "sites_fractional": [["Ge", 0.956, 0.9872, 0.4565], ["Ge", 0.2701, 0.2732, 0.4514], ["Ge", 0.979, 0.4888, 0.4572], ["Ge", 0.2682, 0.7916, 0.4603], ["Ge", 0.49, 0.9908, 0.4606], ["Ge", 0.7724, 0.2809, 0.4468], ["Ge", 0.4887, 0.4696, 0.4575], ["Ge", 0.744, 0.7773, 0.4586], ["Ge", 0.1211, 0.3822, 0.4109], ["Ge", 0.3809, 0.1272, 0.4116], ["Ge", 0.1174, 0.8809, 0.4137], ["Ge", 0.3775, 0.6321, 0.4182], ["Ge", 0.6232, 0.3819, 0.4053], ["Ge", 0.8758, 0.1305, 0.4064], ["Ge", 0.6136, 0.8784, 0.4095], ["Ge", 0.8718, 0.6381, 0.4152], ["Ge", 0.006, 0.2531, 0.3633], ["Ge", 0.2488, 0.0042, 0.3663], ["Ge", 0.0003, 0.7507, 0.3659], ["Ge", 0.2522, 0.5075, 0.3672], ["Ge", 0.5011, 0.2483, 0.3632], ["Ge", 0.7457, 0.0004, 0.3642], ["Ge", 0.4968, 0.7465, 0.3651], ["Ge", 0.7537, 0.5104, 0.3648], ["Ge", 0.125, 0.125, 0.3187], ["Ge", 0.375, 0.375, 0.3187], ["Ge", 0.125, 0.625, 0.3187], ["Ge", 0.375, 0.875, 0.3187], ["Ge", 0.625, 0.125, 0.3187], ["Ge", 0.875, 0.375, 0.3187], ["Ge", 0.625, 0.625, 0.3187], ["Ge", 0.875, 0.875, 0.3187], ["Ge", 0.0, 0.0, 0.2732], ["Ge", 0.25, 0.25, 0.2732], ["Ge", 0.0, 0.5, 0.2732], ["Ge", 0.25, 0.75, 0.2732], ["Ge", 0.5, 0.0, 0.2732], ["Ge", 0.75, 0.25, 0.2732], ["Ge", 0.5, 0.5, 0.2732], ["Ge", 0.75, 0.75, 0.2732], ["Ge", 0.125, 0.375, 0.2276], ["Ge", 0.375, 0.125, 0.2276], ["Ge", 0.125, 0.875, 0.2276], ["Ge", 0.375, 0.625, 0.2276], ["Ge", 0.625, 0.375, 0.2276], ["Ge", 0.875, 0.125, 0.2276], ["Ge", 0.625, 0.875, 0.2276], ["Ge", 0.875, 0.625, 0.2276], ["Ge", 0.0, 0.25, 0.1821], ["Ge", 0.25, 0.0, 0.1821], ["Ge", 0.0, 0.75, 0.1821], ["Ge", 0.25, 0.5, 0.1821], ["Ge", 0.5, 0.25, 0.1821], ["Ge", 0.75, 0.0, 0.1821], ["Ge", 0.5, 0.75, 0.1821], ["Ge", 0.75, 0.5, 0.1821], ["Ge", 0.125, 0.125, 0.1366], ["Ge", 0.375, 0.375, 0.1366], ["Ge", 0.125, 0.625, 0.1366], ["Ge", 0.375, 0.875, 0.1366], ["Ge", 0.625, 0.125, 0.1366], ["Ge", 0.875, 0.375, 0.1366], ["Ge", 0.625, 0.625, 0.1366], ["Ge", 0.875, 0.875, 0.1366], ["Ge", 0.9999, 0.001, 0.0896], ["Ge", 0.2461, 0.2535, 0.0934], ["Ge", 0.0023, 0.4977, 0.0862], ["Ge", 0.2506, 0.7452, 0.0895], ["Ge", 0.5055, 0.9954, 0.0913], ["Ge", 0.7539, 0.247, 0.0893], ["Ge", 0.4992, 0.503, 0.0909], ["Ge", 0.7584, 0.7433, 0.0896], ["Ge", 0.1316, 0.3669, 0.0404], ["Ge", 0.3785, 0.1317, 0.053], ["Ge", 0.1334, 0.8795, 0.0451], ["Ge", 0.3716, 0.6178, 0.0415], ["Ge", 0.6269, 0.3778, 0.0472], ["Ge", 0.8701, 0.1161, 0.0399], ["Ge", 0.6355, 0.8718, 0.0454], ["Ge", 0.8877, 0.632, 0.0367], ["Ge", 0.0239, 0.2113, 0.9965], ["Ge", 0.2456, 0.0327, 0.0057], ["Ge", 0.0039, 0.7868, 0.9913], ["Ge", 0.2948, 0.4494, 0.9956], ["Ge", 0.4912, 0.2579, 0.0063], ["Ge", 0.7767, 0.9568, 0.9932], ["Ge", 0.5162, 0.7397, 0.0018], ["Ge", 0.7214, 0.5239, 0.998], ["Zr", 0.5765, 0.2334, 0.6443], ["Zr", 0.6476, 0.4187, 0.7268], ["Dy", 0.7333, 0.6717, 0.8139], ["O", 0.6928, 0.5855, 0.6961], ["Zr", 0.7722, 0.3745, 0.8122], ["O", 0.7433, 0.9396, 0.5775], ["O", 0.5137, 0.6824, 0.8313], ["O", 0.4243, 0.8113, 0.7474], ["O", 0.0965, 0.9209, 0.7111], ["O", 0.1317, 0.1115, 0.7959], ["N", 0.8858, 0.8657, 0.9637], ["O", 0.7296, 0.1301, 0.6554], ["Zr", 0.3083, 0.1918, 0.647], ["Dy", 0.5037, 0.6556, 0.8999], ["Dy", 0.2403, 0.7595, 0.75], ["Dy", 0.7406, 0.0951, 0.7261], ["Zr", 0.1462, 0.6009, 0.9096], ["O", 0.365, 0.9047, 0.4806], ["O", 0.7559, 0.7046, 0.6187], ["O", 0.8336, 0.515, 0.858], ["Zr", 0.178, 0.5074, 0.812], ["O", 0.6927, 0.9895, 0.9464], ["Zr", 0.8295, 0.8687, 0.6317], ["N", 0.3084, 0.5915, 0.7809], ["Zr", 0.066, 0.0875, 0.9097], ["O", 0.7643, 0.1681, 0.7943], ["O", 0.52, 0.7902, 0.6731], ["O", 0.9865, 0.7936, 0.6461], ["Zr", 0.5637, 0.6871, 0.7233], ["O", 0.1081, 0.666, 0.8474], ["O", 0.2741, 0.5076, 0.5543], ["O", 0.7385, 0.495, 0.5752], ["O", 0.1477, 0.1167, 0.6613], ["O", 0.0411, 0.5712, 0.5942], ["Dy", 0.7838, 0.9172, 0.8907], ["Zr", 0.1534, 0.6226, 0.5472], ["O", 0.6887, 0.7263, 0.8907], ["O", 0.8185, 0.9183, 0.4771], ["O", 0.4756, 0.8125, 0.5801], ["O", 0.7098, 0.2226, 0.494], ["O", 0.7472, 0.4746, 0.9433], ["O", 0.2044, 0.7335, 0.6051], ["O", 0.9771, 0.5552, 0.9304], ["Zr", 0.1357, 0.0936, 0.728], ["O", 0.2041, 0.8773, 0.8089], ["O", 0.2241, 0.472, 0.9458], ["O", 0.4858, 0.4686, 0.8834], ["O", 0.3205, 0.3957, 0.8267], ["O", 0.0681, 0.6898, 0.7198], ["Zr", 0.1047, 0.6435, 0.6543], ["O", 0.1151, 0.7458, 0.9518], ["O", 0.4751, 0.2065, 0.8896], ["O", 0.6479, 0.7823, 0.7676], ["O", 0.6248, 0.9838, 0.8581], ["Dy", 0.0718, 0.3875, 0.6086], ["Zr", 0.9447, 0.1302, 0.8066], ["O", 0.2093, 0.2019, 0.4965], ["N", 0.1028, 0.4563, 0.7574], ["O", 0.5425, 0.3331, 0.5813], ["O", 0.4611, 0.117, 0.6797], ["O", 0.2785, 0.6719, 0.6839], ["N", 0.1211, 0.0945, 0.9771], ["O", 0.202, 0.1657, 0.881], ["O", 0.683, 0.724, 0.5049], ["O", 0.3782, 0.3681, 0.4741], ["Zr", 0.9479, 0.5214, 0.736], ["O", 0.9804, 0.0523, 0.5075], ["N", 0.9429, 0.0266, 0.8647], ["O", 0.6076, 0.2446, 0.7136], ["O", 0.5759, 0.4717, 0.5049], ["O", 0.3317, 0.9203, 0.646], ["Zr", 0.7253, 0.0425, 0.5277], ["Zr", 0.3949, 0.4291, 0.5956], ["Zr", 0.4646, 0.5047, 0.8073], ["O", 0.1292, 0.4381, 0.8755], ["O", 0.3098, 0.6706, 0.9033], ["Zr", 0.8661, 0.1773, 0.6157], ["O", 0.4736, 0.8014, 0.9519], ["Zr", 0.4385, 0.9447, 0.6995], ["O", 0.8793, 0.6708, 0.7647], ["N", 0.4061, 0.3548, 0.9713], ["O", 0.4134, 0.0816, 0.8092], ["N", 0.6551, 0.5088, 0.7936], ["Dy", 0.2798, 0.4617, 0.7154], ["O", 0.169, 0.475, 0.6596], ["O", 0.1472, 0.9345, 0.8885], ["O", 0.0072, 0.227, 0.5733], ["O", 0.3034, 0.016, 0.7327], ["O", 0.5793, 0.1864, 0.9675], ["O", 0.8953, 0.3437, 0.6335], ["O", 0.4405, 0.1357, 0.6038], ["Dy", 0.4062, 0.9829, 0.5646], ["O", 0.8645, 0.3878, 0.4744], ["O", 0.9417, 0.2931, 0.8325], ["Dy", 0.5946, 0.3433, 0.9206], ["Zr", 0.9459, 0.8223, 0.7295], ["O", 0.7041, 0.2939, 0.8681], ["Dy", 0.6194, 0.6803, 0.5686], ["O", 0.7397, 0.1947, 0.5713], ["Dy", 0.5101, 0.0354, 0.9241], ["O", 0.4174, 0.3435, 0.6555], ["O", 0.9463, 0.0132, 0.6189], ["Zr", 0.1133, 0.1279, 0.5406], ["N", 0.4686, 0.5834, 0.6097], ["Dy", 0.5102, 0.8838, 0.8068], ["Dy", 0.9537, 0.3808, 0.8945], ["O", 0.208, 0.0122, 0.572], ["Zr", 0.2637, 0.0318, 0.8363], ["O", 0.9569, 0.8947, 0.7882], ["Dy", 0.5901, 0.1678, 0.8322], ["O", 0.9751, 0.2372, 0.9405], ["O", 0.9363, 0.553, 0.6716], ["O", 0.566, 0.0158, 0.7475], ["O", 0.1997, 0.7564, 0.5082], ["O", 0.669, 0.3894, 0.6565], ["Zr", 0.0443, 0.8447, 0.8416], ["O", 0.3849, 0.9328, 0.8747], ["O", 0.9001, 0.7626, 0.8701], ["Zr", 0.783, 0.5193, 0.6399], ["N", 0.82, 0.3927, 0.7479], ["O", 0.0494, 0.5398, 0.5029], ["O", 0.4843, 0.5206, 0.7337], ["Zr", 0.8306, 0.628, 0.907], ["Dy", 0.1284, 0.935, 0.6348], ["Zr", 0.6738, 0.3614, 0.5422], ["O", 0.2457, 0.2973, 0.6005], ["O", 0.9515, 0.1115, 0.7399], ["O", 0.2699, 0.2511, 0.7155], ["Dy", 0.4351, 0.1856, 0.7469], ["N", 0.5574, 0.0196, 0.512], ["O", 0.8103, 0.9032, 0.6956], ["O", 0.5343, 0.3162, 0.7888], ["Zr", 0.3823, 0.7321, 0.629], ["Dy", 0.3129, 0.3383, 0.893], ["O", 0.6074, 0.6241, 0.9781], ["O", 0.3471, 0.0026, 0.9634], ["Dy", 0.2855, 0.8468, 0.9271]]}, "definitions": "The barrier for holes is the channel's valence edge less the insulator's, and that for electrons is the insulator's conduction edge less the channel's. By our own rule, the glass's valence edge passes over one filled level for every 20 anions, which in oxides usually puts it 0.2 to 0.7 eV under the highest, and with nitrogen can put it further. Its conduction edge passes over up to as many empty levels that are spread over fewer than ten atoms.", "run_times": ["r²SCAN and HSE06 on the channel's crystal in our DFT code (8 atoms): 44 s on 16 vCPUs (Intel Xeon).", "melt, quench and vibrations of the glass with PET-MAD, 6 runs (95 atoms): 856 to 985 s each on 4 vCPUs (Intel Xeon).", "r²SCAN relaxation of the glass in our DFT code, 6 runs (95 atoms): 174 to 399 s each on 16 vCPUs (AMD EPYC, Intel Xeon).", "levels of the glass in our DFT code, once with HSE06 and twice with dielectric-dependent PBE0, 6 runs (95 atoms): 285 to 389 s each on 16 vCPUs (AMD EPYC, Intel Xeon).", "melt and quench of the insulator on the channel with PET-MAD, 10 runs (225 atoms): 520 to 1,247 s each on 16 vCPUs (AMD EPYC, Intel Xeon).", "r²SCAN relaxation of the stack in our DFT code, 10 runs (225 atoms): 283 to 446 s each on 16 vCPUs (AMD EPYC)."]}